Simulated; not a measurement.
{"formula": "BaBPO5", "space_group": "P3_221", "property": "second-order optical susceptibility", "method": {"name": "r²SCAN perturbation theory to third order, for the electrons at low frequency with the ions held", "program": "The DFT code, with our own scripts for the figures over directions", "known_error": "In our tests on 17 crystals with gaps over 1.5 eV in r²SCAN, a main entry was typically 15% from the one measured with infrared light and at worst 3 times it, in NaNO₂, and small entries were far rougher."}, "notes": ["The response has local fields but no excitons, and keeps r²SCAN's own gap, which is about 6.4 eV on its k-mesh, though a mesh can miss the band edges.", "d is half of χ⁽²⁾, in Voigt's notation with x along a and z along c. Symmetry, and Kleinman's at low frequency, gives the entries that aren't listed, and all change sign in the inverted crystal.", "A powder's d is Kurtz and Perry's root mean square over orientations, which ignores phase matching. The largest d is a size, without its sign.", "Miller's ratio is the powder's d over the cube of the mean linear susceptibility.", "The remaining notes are on the crystal's structure and ground state.", "The gap in r²SCAN is typically 20 to 30% too narrow, by our tests."], "structure": {"cell": {"a": 7.136, "c": 6.996}, "sites": [["Ba", "3a", 0.3939, 0, "2/3"], ["B", "3a", 0.9069, 0, "2/3"], ["P", "3b", 0.3891, 0, "1/6"], ["O", "3b", 0.9596, 0, "1/6"], ["O", "6c", 0.1391, 0.3216, 0.9633], ["O", "6c", 0.1433, 0.5702, 0.7006]], "relaxed_in": "r²SCAN", "starting_structure": "a measured one from the Crystallography Open Database"}, "values": {"powder_d_pm_per_V": 0.01, "largest_d_with_pump_and_harmonic_polarised_alike_pm_per_V": 0.01, "light_polarised_for_that_d": "along a", "d_pm_per_V": {"d11": 0.01}, "refractive_indices_for_light_polarised": {"across c": 1.653, "along c": 1.682}, "miller_ratio_pm_per_V": 0.001}, "ground_state": {"method": "r²SCAN", "program": "dft", "energy_above_hull_meV_per_atom": 0, "magnetic_order": "none"}, "run_times": {"this_property": ["r²SCAN DFPT Raman tensors and χ⁽²⁾ with their ground state (24 atoms, 3×3×3 k-mesh, further k-points of its own for the field's response): 47 s on 16 vCPUs (AMD EPYC)."]}}